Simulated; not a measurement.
{"formula": "InPS4", "space_group": "I-4", "property": "relaxed structure and ground state", "method": {"name": "revPBE", "program": "dft", "in_general": "The crystal is relaxed with density functional theory in a plane-wave PAW code, using revPBE, a GGA functional, with spin. DFT starts from a learned potential's guess (PET-MAD or PET-OMat) where that lies near the starting structure, and from the starting structure too where the guess goes far. A few collinear magnetic orders are tried wherever a moment survives, and the relaxation keeps the starting symmetry unless such an order lowers it. All this is at 0 K, for perfectly ordered crystals, without zero-point energy, spin–orbit coupling, a Hubbard U or long-range dispersion forces."}, "structure": {"cell": {"a": 6.039, "c": 9.252}, "sites": [["In", "2a", 0, 0, 0], ["P", "2c", 0, 0.5, 0.25], ["S", "8g", 0.1996, 0.2863, 0.367]], "relaxed_in": "revPBE", "starting_structure": "a measured one from the Crystallography Open Database", "before_relaxation": {"space_group": "I-4", "cell": {"a": 5.623, "c": 9.058}, "sites": [["In", "2a", 0, 0, 0], ["P", "2c", 0, 0.5, 0.25], ["S", "8g", 0.1943, 0.2611, 0.3698]]}}, "values": {"volume_Å3_per_atom": 28.12, "density_g_per_cm3": 2.7, "formation_energy_eV_per_atom": -0.338, "band_gap_eV": 2.42, "least_direct_gap_eV": 2.48, "magnetic_order": "none"}, "measured": ["Measured at an unlisted temperature: a = 5.623 Å and c = 9.058 Å (Diehl and Carpentier, Acta Crystallographica B 34, 1097, 1978; COD 2106498). The relaxed volume is 17.8% larger. In the measured cell, the relaxed fractional coordinates put every atom within 0.15 Å of its measured place."], "notes_on_the_results": {"notes": ["Relaxed InPS₄: space group I-4, 6 atoms in the primitive cell, 28.12 Å³ per atom, 2.70 g/cm³", "Neighbours: In has 4 S at 2.54 Å [InS₄ tetrahedron, angles 104 to 122°]. P has 4 S at 2.07 Å. S has 1 P at 2.07 Å and 1 In at 2.54 Å (P–S–In 111°).", "Formation energy: −0.338 eV per atom, from tetragonal In (space group I4/mmm), black P (space group Cmce; measured enthalpies start from red P or else from white P, which lies higher) and orthorhombic S₈ (space group Fddd).", "Magnetism: no moments survive from a start with parallel spins.", "Band gap (revPBE): 2.42 eV, indirect, from the zone-boundary point k = (0.5, 0.5, 0) to Γ. The least direct gap is 2.48 eV, at the zone-boundary point k = (0.5, 0.5, 0). Here k is in the reciprocal axes of the conventional cell."]}, "run_times": {"this_calculation": ["revPBE single point, 2 runs (6 atoms): 6 s (4×4×4 k-mesh, spin-polarised) and 6 s (6×6×6 k-mesh) on 4 vCPUs (AMD EPYC).", "revPBE relaxation (6 atoms, 4×4×4 k-mesh, 7 steps): 9 s on 4 vCPUs (AMD EPYC).", "revPBE single point with band energies, 2 runs (6 atoms, 4×4×4 k-mesh): 5 s (bands at 19 k-points) and 6 s (bands at 62 k-points) on 4 vCPUs (AMD EPYC).", "Together these used 2.1 vCPU-minutes."]}}